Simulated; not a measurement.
{"formula": "Ba2PtZrO6", "space_group": "Fm-3m", "property": "point defect", "of": {"defect": "Cr on Zr's site"}, "method": {"name": "HSE06 supercell at one k-point, with the atoms held where r²SCAN left them after a search in PBEsol, and corrected for its size", "program": "VASP 6.6.1, with our DFT code for the band gap and the permittivities, and pydefect 0.10.1 for the correction", "known_error": "Twelve levels of V to Ni in five semiconductors, none an oxide or halide, lay 0.2 eV too near the valence band on average and up to 0.75."}, "notes": ["Where Cr has a partly filled d or f shell, its levels are less sure, since its structures and spins come from semilocal functionals, and a hybrid too can misplace such a shell. This method has missed carriers that trap themselves on low-spin Co in its oxides, so it may miss one on Pt here, and a level near a band edge may in truth be deeper.", "Only the nearest neighbours are listed, so longer bonds may be left out.", "The remaining notes are on the crystal's structure and ground state.", "In our tests on compounds of Rh, Ir, Pd, Pt or Au with oxygen or a halogen, the gap in r²SCAN was typically 30 to 50% narrower than HSE06's, which may itself be too wide.", "With spin–orbit coupling a gap in r²SCAN is usually too narrow, so it needn't be nearer the real one than the gap without."], "caution": "Some of these results are doubtful; see the notes after them.", "structure": {"cell": {"a": 8.211}, "sites": [["Ba", "8c", 0.25, 0.25, 0.25], ["Pt", "4a", 0, 0, 0], ["Zr", "4b", 0.5, 0.5, 0.5], ["O", "24e", 0.2464, 0, 0]], "relaxed_in": "r²SCAN", "starting_structure": "a calculated one from the Alexandria database"}, "values": {"host_band_gap_eV": 3.31, "stable_charges": null, "transition_levels": [{"charges": "+1/0", "above_valence_band_eV": 0.01, "below_conduction_band_eV": 3.3}, {"charges": "0/-1", "above_valence_band_eV": 0.65, "below_conduction_band_eV": 2.66}, {"charges": "-1/-2", "above_valence_band_eV": 2.79, "below_conduction_band_eV": 0.52}, {"charges": "-2/-4", "above_valence_band_eV": null, "below_conduction_band_eV": null}]}, "ground_state": {"method": "r²SCAN", "program": "our DFT code", "energy_above_hull_meV_per_atom": 0, "magnetic_order": "none"}, "notes_on_the_results": {"notes": ["Charges from +2 to −4 were calculated, in a supercell of 60 atoms whose images lie 10.1 Å apart. There, at one mean-value k-point, away from Γ, VASP relaxed 38 defect structures with PBEsol, and then, with r²SCAN, the best at each charge that the defect held. A relaxation stops, often at its first step in the second functional, once it is predicted to gain under 4 meV more in the first or 8 meV in the second, and that gain is counted. One that runs out of steps may have up to 50 meV left. The size correction (after Kumagai and Oba) uses a static permittivity of 19.7.", "VASP then ran HSE06 on seven of the defect's structures and on the perfect cell, with the atoms held. Those are the states that were stable in r²SCAN or might become so, with any other spin that lay lowest in PBEsol but that neither of the two could hold, and the hybrid hasn't tested any other charge. The valence-band top is the perfect cell's highest level, moved by r²SCAN's step from its k-point to the true top, and the gap of 3.3 eV is HSE06's by our DFT code. These values leave out spin–orbit coupling, which narrows the ground state's gap by 0.12 eV.", "The study in r²SCAN has these doubts. At a charge of −4, but for the move of the conduction-band bottom to HSE06's, electrons are bound hardly more deeply than in the perfect crystal, if at all, and may lie on the host. So that charge isn't counted. The charge −2 misses being stable by 0.21 eV. But its electron is taken to move with the conduction-band bottom from r²SCAN to HSE06, which adds 0.47 eV, while those at −4 aren't, in much the same structure. So it may be stable, and its energy and levels aren't settled. Whether a charge more negative than −1 is stable isn't known, since that turns on an energy that this method can't give. The hybrid ran only on its structures, so a level beside a charge of −4 isn't settled here either.", "As the Fermi level rises through the gap, the defect's charge seems to go from +1 to 0, then −1, then −2, then −4. (+1/0) lies 0.01 eV above the valence-band top and 3.30 eV below the conduction-band bottom. (0/−1) lies 0.65 eV above the valence-band top and 2.66 eV below the conduction-band bottom. (−1/−2) lies 2.79 eV above the valence-band top and 0.52 eV below the conduction-band bottom. (−2/−4) isn't settled, and came out 2.93 eV above the valence-band top and 0.38 eV below the conduction-band bottom. It takes more than one electron at once (negative U), and there the charge −3 lies 0.33 eV higher.", "Counting from the valence-band top, the study from r²SCAN's energies, in the same gap, has (+2/+1) at 0.56 eV; (+1/0) at 0.88 eV; (0/−1) at 1.31 eV; (−1/−4) at 2.96 eV. Not all of that study's levels are settled.", "At a charge of +1, with one unpaired electron and 72% of the atoms' spin on one Cr, it has 6 O at 1.94 to 1.97 Å, where Zr had 6 O at 2.08 Å. At a charge of 0, with two unpaired electrons and 89% of the atoms' spin on one Cr, it has 6 O at 1.97 to 2.01 Å, where Zr had 6 O at 2.08 Å. At a charge of −1, with three unpaired electrons and 93% of the atoms' spin on one Cr, it has 6 O at 2.04 Å, where Zr had 6 O at 2.08 Å. At a charge of −2, with four unpaired electrons and 79% of the atoms' spin on one Cr, it has 6 O at 2.00 to 2.06 Å, where Zr had 6 O at 2.08 Å. At a charge of −4, with four unpaired electrons and 49% of the atoms' spin on one Cr, it has 6 O at 1.89 to 2.10 Å, where Zr had 6 O at 2.08 Å.", "At a charge of +2, HSE06 leaves a force of 1.0 eV/Å, net of any in the perfect cell, on an atom of a localised state that misses being stable by 0.37 eV, so that state might gain up to some tenths of an eV by relaxing.", "In r²SCAN another spin lay about as low at a charge of −4. The hybrid may not have been run with that spin, so such a charge may be more stable than it seems here.", "The level (+1/0) lies so near the valence-band top that the charge +1 may not be stable. In the study in r²SCAN, the last electron at a charge of −2 is bound hardly more deeply, if at all, than one that traps itself in the perfect crystal, which gains 0.40 eV with its self-interaction avoided. So it may belong or pass to the host, and that charge may not be stable. In such a compound of Pt, HSE06's gap may be too wide as well as too narrow, and the levels' depths err with it."]}, "run_times": {"this_property": ["Our DFT code, HSE06 single point (10 atoms, 4×4×4 k-mesh): 10 s on 16 vCPUs (AMD EPYC).", "Our DFT code, r²SCAN single point with band energies (10 atoms, 5×5×5 k-mesh, bands at 4 k-points): 10 s on 4 vCPUs (Intel Xeon).", "Our DFT code, r²SCAN DFPT Γ-point phonons, permittivity and Born charges with their ground state (10 atoms, 5×5×5 k-mesh, further k-points of its own for the field's response): 25 s on 16 vCPUs (AMD EPYC).", "pydefect, finite-size charge corrections, 46 runs: 1 to 3 s each on 4 vCPUs (AMD EPYC), summing to 82 s.", "Its runs, timed or not, include those on the perfect crystal, and the semilocal search for the defect's structures."]}}